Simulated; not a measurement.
{"formula": "TlCuZrS3", "space_group": "Cmcm", "property": "lattice thermal conductivity", "of": {"temperature_K": 600}, "method": {"name": "the phonons' Boltzmann equation with three-phonon, four-phonon and isotope scattering, and wave-like tunnelling between branches, on forces from r²SCAN", "program": "The DFT code, phono3py 4.13 and FourPhonon 1.3, with our own scripts for the force constants", "known_error": "In our tests near 300 K, some in PBEsol, crystals that were too anharmonic for this method or had imaginary modes came out at 0.3 to 4 times the measured value."}, "notes": ["The crystal is taken as perfectly ordered, and any mixing of its elements on one kind of site, as in a solid solution, would usually lower the conductivity, and greatly if their masses differ widely.", "Wavevectors q are in the reciprocal axes of the conventional cell.", "The vibrations are calculated without spin–orbit coupling, which can shift them with such heavy atoms.", "The remaining notes are on the crystal's structure and ground state.", "r²SCAN puts Cu's and Ag's filled d levels too high, so such a compound's gap is typically 0.6 to 1.1 eV too narrow, and can close."], "caution": "Some of these results are doubtful; see the notes after them.", "values": {"conductivity_W_per_m_K": null}, "structure": {"cell": {"a": 3.732, "b": 14.228, "c": 9.809}, "sites": [["Tl", "4c", 0, 0.2567, 0.25], ["Cu", "4c", 0, 0.5375, 0.25], ["Zr", "4a", 0, 0, 0], ["S", "4c", 0, 0.9394, 0.25], ["S", "8f", 0, 0.3787, 0.5519]], "relaxed_in": "r²SCAN", "starting_structure": "a calculated one from the Materials Project"}, "ground_state": {"method": "r²SCAN", "program": "dft", "energy_above_hull_meV_per_atom": 0, "magnetic_order": "none"}, "notes_on_the_results": {"notes": ["The conductivity isn't settled, since in displacements as large as thermal motion's at 600 K the cubic forces are 30.5% of the harmonic ones, and we trust force constants of the lattice at rest only up to 30%. The fitted force constants give no imaginary phonon.", "Its phonons' widths are on average 12.1% of their frequencies, where we trust this perturbation theory only up to 8%. Without four-phonon scattering, whose calculated rates are unsure once they are so high, the mean width would be 5.6%. The solution itself came to 0.85 W/(m K), as a mean over directions. That and the figures below may be far off, and count as no values. In our tests, crystals that were too anharmonic mostly came out at 0.4 to 0.9 times their measured conductivities, but CuI at 4 times. The force constants were fitted to the forces in 118 randomly displaced supercells, with Born charges found by perturbation theory with r²SCAN.", "By direction, the solution came to 1.25 W/(m K) along a, 0.27 along b and 1.02 along c.", "The heat capacity is 1.87 MJ/(m³ K). In displacements as large as classical thermal motion's, the cubic forces are 30% of the harmonic ones. The strongest bonds set that figure, which says little of a loosely held atom. Over all the modes, most of which carry little heat, the phonons' widths are on average 12.1% of their frequencies, and would be 5.6% without four-phonon scattering. Four-phonon collisions make 28% of the scattering of those that carry the heat.", "Half of the heat is carried by phonons below 106 cm⁻¹, and nine tenths below 199, in a spectrum that reaches 342. Half is carried by free paths of over 2.0 nm, in modes that hold 5.1% of the heat capacity. Half is carried by phonons that are faster than 2.8 km/s, and half by those that live longer than 0.80 ps. These medians follow whichever modes still carry the heat, so more scattering can raise them. Those figures are of the mean over directions. In the worst one, half of the heat is carried by modes that hold 0.04% of the heat capacity, and the carriers' velocities have a median component that way of 1.4 km/s, and their lifetimes a median of 14 ps. In the best, those are 2.8%, 2.9 km/s and 0.83 ps.", "By frequency, in steps of 25 cm⁻¹ from zero, the shares of the heat are 12, 6, 10, 20, 19, 9, 11, 4, 2 and 3%, with 4% above 250. By branch, counted from the lowest at each wavevector, the first 6 carry 3, 6, 5, 1, 1 and 1%, and the other 30 together 83%.", "These are the 8 modes with the largest shares of the heat on this mesh of 750 wavevectors, each with its number of equivalent wavevectors, its frequency, speed and lifetime, and their joint share: branch 3 at q = (0, 1/5, 0), ×2, 14 cm⁻¹, 3.0 km/s, 28 ps, 2.4%; branch 2 at q = (1/15, 1/5, 0), ×4, 15 cm⁻¹, 1.8 km/s, 18 ps, 1.3%; branch 3 at q = (1/15, 0, 0), ×2, 24 cm⁻¹, 3.0 km/s, 8.2 ps, 0.9%; branch 2 at q = (1/15, 0, 0), ×2, 13 cm⁻¹, 1.8 km/s, 17 ps, 0.8%; branch 2 at q = (1/15, 2/5, 0), ×4, 22 cm⁻¹, 1.6 km/s, 16 ps, 0.7%; branch 2 at q = (0, 0, 1/5), ×2, 15 cm⁻¹, 1.9 km/s, 11 ps, 0.6%; branch 1 at q = (0, 1/5, 0), ×2, 6 cm⁻¹, 1.3 km/s, 31 ps, 0.5%; branch 16 at q = (1/5, 1/5, 1/5), ×8, 119 cm⁻¹, 3.6 km/s, 1.1 ps, 0.5%. The modes nearest Γ also stand for the longer waves that the mesh misses, so their shares, and those of the lowest frequencies, depend on the mesh. The four-phonon rates are sampled at random, so the lifetime and share of a mode that is scattered mostly that way can be far off.", "It would be 45% higher without four-phonon scattering, 1% higher with one isotope of each element, and 1% lower by relaxation times, which treat every collision as resisting the flow. Tunnelling between modes gives 27% of it, or 0.23 W/(m K), which is left out of the shares of the heat above. Our own correction for the longest sound waves, which phono3py's mesh samples poorly, gives 2% of the conductivity. In grains of 100 nm, whose walls scatter every phonon, it is 0.82 W/(m K), or 96% as much. That includes 0.23 W/(m K) of tunnelling, which was calculated again with the walls' scattering added to the modes' widths. Of the heat in those grains, tunnelling aside, half is carried below 111 cm⁻¹ and nine tenths below 199, and the lowest three branches carry 11%. With tunnelling, the conductivity within such a grain is 1.22 W/(m K) along a, 0.23 along b and 1.01 along c. Tunnelling isn't calculated again for the mean values without four-phonon scattering and with one isotope of each element, but is held at 0.23 W/(m K).", "By the fitted force constants, the lowest optical mode at Γ is 29 cm⁻¹, moving the atoms mostly along a, with 99% of its kinetic energy on Tl; and the lowest mode of the waves that double the cell, at q = (1/2, 1/2, 0), is 21 cm⁻¹, moving the atoms mostly along c, with 100% of its kinetic energy on Tl. Under 40 cm⁻¹ the fit can be off by tens of cm⁻¹, and can hide a weak instability. A mode can be low because its atoms are heavy, so these shares needn't show which atom is held most loosely.", "At 600 K its phonons are strongly damped. Heat then also shifts their frequencies, which is left out, and can change the value by a third or more.", "A separate calculation of its harmonic spectrum, by frozen waves, found no imaginary mode at its own wavevectors."]}, "run_times": {"this_property": ["Drawing of randomly displaced supercells: 2 s on 4 vCPUs (AMD EPYC).", "r²SCAN single point, 104 runs: from 8 s (36 atoms, 10 k-points) to 55 s (60 atoms, 24 k-points) on 16 vCPUs, summing to 29 min.", "r²SCAN single point, 18 runs: from 24 s (36 atoms, 2×2×2 k-mesh) to 35 s (48 atoms, 5 k-points) on 4 vCPUs (AMD EPYC), summing to 9.0 min.", "r²SCAN DFPT permittivity and Born charges with their ground state (12 atoms, 120 k-points, 810-point k-mesh for the density and further k-points of its own for the field's response): 2.0 min on 16 vCPUs (AMD EPYC).", "phono3py and FourPhonon, phonon Boltzmann transport with three-phonon scattering and randomly sampled four-phonon processes, after a fit of force constants to given forces (12 atoms, 750 three-phonon q-points): 4.1 min on 16 vCPUs (AMD EPYC).", "Together these used 9.9 vCPU-hours."]}}